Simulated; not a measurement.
{"formula": "CsSrCl3", "space_group": "P4/mbm", "property": "orbital make-up of the electronic states", "method": {"name": "r²SCAN+rVV10, with Löwdin's projections of the states", "program": "our DFT code", "known_error": "In our tests on 61 crystals, our DFT code and VASP agreed within 0.05 eV on a centre and 1 point on a share nine times in ten, but another choice of orbitals often changes a share by 10 to 60% of itself, and typically moves a centre by 0.1 eV, or by 0.3 for an early metal's d and 0.7 for a metal's p."}, "notes": ["Our DFT code projects the states on free atoms' orbitals, made orthogonal by Löwdin's method, and our own script averages over energy, so counts and shares are approximate.", "A shell's centre is the mean energy of the middle 80% of its filled states, over all its element's atoms, and its marks are the means around their 10% and 90% points. Its count includes its share of the bonds, so a formally empty shell has one too.", "Energies are from the valence-band top, and states are counted down to −17 eV. A shell may have gaps between its marks, so its centre is a mean and needn't be a level. Weight in a distant band can pull a mark far out, and the centre too.", "The shares of the highest filled and the lowest empty state are means over any states that are degenerate with them. Those within 0.3 eV can differ, since a flatter band nearby can outweigh that state.", "The empty d shell of Sr is projected on for the shares, and not for the counts.", "The empty d shell of Cs isn't projected on, so the other atoms' shares take in part of that weight.", "The d shell of Sr is wide enough to take in part of the neighbours' states, so its weight in the filled states can be too high.", "These states are calculated without spin–orbit coupling, which would split Cs 5p.", "The remaining notes are on the crystal's structure and ground state.", "The gap of a halide in r²SCAN+rVV10 is typically 25 to 35% too narrow, by our tests."], "caution": "Some of these results are doubtful; see the notes after them.", "values": {"filled_shells": {"Cs 5p": {"electrons_per_atom": 6.0, "centre_eV": -5.77, "lower_mark_eV": -5.8, "upper_mark_eV": -5.7}, "Cl 3p": {"electrons_per_atom": 5.8, "centre_eV": -0.68, "lower_mark_eV": -1.3, "upper_mark_eV": -0.2}}, "shares_within_0.3_eV_of_the_valence_band_top_percent": {"Cl 3p": 98, "Sr 4d": 1, "the rest": 1}, "shares_within_0.3_eV_of_the_conduction_band_bottom_percent": {"Cl 3p": 2, "Sr 4d": 1, "the rest": 98}, "shares_of_the_highest_filled_state_percent": {"Cl 3p": 99, "the rest": 1}, "shares_of_the_lowest_empty_state_percent": {"the rest": 99}}, "structure": {"cell": {"a": 7.775, "c": 5.727}, "sites": [["Cs", "2c", 0, 0.5, 0.5], ["Sr", "2a", 0, 0, 0], ["Cl", "2b", 0, 0, 0.5], ["Cl", "4g", 0.1861, 0.6861, 0]], "relaxed_in": "r²SCAN+rVV10", "starting_structure": "a calculated one from the Materials Cloud three-dimensional crystals database, as copied in the data set Massive Atomic Diversity"}, "ground_state": {"method": "r²SCAN+rVV10", "program": "our DFT code", "energy_above_hull_meV_per_atom": 21, "magnetic_order": "none"}, "notes_on_the_results": {"notes": ["The highest energy at which Cs 5p holds most of the states is −5.68 eV, and the next band begins 3.80 eV above that.", "The rest of the states lies in shells that aren't named, such as most elements' outer s, or in no orbital, as between the atoms. At the conduction-band bottom it is so large that the named shells are a poor description. Most metals' empty p shells aren't projected on, so their neighbours' counts and shares take in part of that weight."]}, "run_times": {"this_property": ["Our DFT code, r²SCAN+rVV10 single point with density of states, 2 runs (10 atoms, 80 k-points, 490-point k-mesh for the density of states): 13 to 21 s each on 16 vCPUs (AMD EPYC).", "Of these, the runs added for the analysis of the shells (methods run: r²SCAN+rVV10) used 5.6 vCPU-minutes.", "Of these, the runs added for the analysis of the band edges (methods run: r²SCAN+rVV10) used 3.5 vCPU-minutes.", "A calculation may also rest on runs that weren't added for it."]}}